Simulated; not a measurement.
{"formula": "ErAu2", "space_group": "I4/mmm", "property": "relaxed structure and ground state", "method": {"name": "vdW-DF3-opt2", "program": "VASP 6.6.1", "in_general": "The crystal is relaxed with density functional theory in VASP, a plane-wave PAW code, using vdW-DF3-opt2, a nonlocal van der Waals functional, with spin. DFT starts from a learned potential's guess (PET-MAD or PET-OMat) where that lies near the starting structure, and from the starting structure too where the guess goes far. A few collinear magnetic orders are tried wherever a moment survives, and the relaxation keeps the starting symmetry unless such an order lowers it. All this is at 0 K, for perfectly ordered crystals, without zero-point energy, spin–orbit coupling or a Hubbard U. VASP gives the energies, forces and stresses, and our own optimiser moves the atoms and the cell, with the stress corrected for the finite cutoff.", "caveats": ["Holding 4f in the core can leave false steps in formation energy against La and Lu, which keep it in the valence. We haven't measured them in vdW-DF3-opt2. A frozen 4f shell overstates the lanthanides' contraction. In our r²SCAN tests against measured cells, insulators' volumes were typically 2% too large with Pr or Nd and 1 to 2% too small with Dy to Tm, against 0.5% too large with Y, La or Lu.", "Our PAW files hold the 4f electrons of Er in the core, as those of a trivalent ion, so its 4f moments and levels are left out unless a method treats that shell by name."]}, "notes": ["Er is calculated as trivalent, with its 4f electrons held in the core, so their moment and levels are left out.", "Holding 4f in the core can leave false steps in formation energy against La and Lu, which keep it in the valence. We haven't measured them in vdW-DF3-opt2. A frozen 4f shell overstates the lanthanides' contraction. In our r²SCAN tests against measured cells, insulators' volumes were typically 2% too large with Pr or Nd and 1 to 2% too small with Dy to Tm, against 0.5% too large with Y, La or Lu."], "structure": {"cell": {"a": 3.676, "c": 8.932}, "sites": [["Er", "2a", 0, 0, 0], ["Au", "4e", 0, 0, 0.3353]], "relaxed_in": "vdW-DF3-opt2", "starting_structure": "a measured one from the Crystallography Open Database", "before_relaxation": {"space_group": "I4/mmm", "cell": {"a": 3.662, "c": 8.92}, "sites": [["Er", "2a", 0, 0, 0], ["Au", "4e", 0, 0, 0.333]]}}, "values": {"volume_Å3_per_atom": 20.12, "density_g_per_cm3": 15.44, "formation_energy_eV_per_atom": -0.934, "band_gap_eV": 0.0, "magnetic_order_without_4f_moments": "none"}, "measured": ["Measured at an unlisted temperature: a = 3.662 Å and c = 8.920 Å (Atoji, The Journal of Chemical Physics, 1972; COD 1510393). The relaxed volume is 0.9% larger. In the measured cell, the relaxed fractional coordinates put every atom within 0.03 Å of its measured place."], "notes_on_the_results": {"notes": ["Relaxed ErAu₂: space group I4/mmm, 3 atoms in the primitive cell, 20.12 Å³ per atom, 15.44 g/cm³", "Neighbours: Er has 10 Au at 2.99 Å and 4 Er at 3.68 Å. Au has 5 Au (1 at 2.94 and 4 at 3.01 Å) and 5 Er at 2.99 Å.", "Formation energy: −0.934 eV per atom, from hcp Er (space group P6_3/mmc) and fcc Au (space group Fm-3m).", "Magnetism: no moments. No lower state came from starting with parallel spins. Er's 4f moment is left out, since its 4f electrons are held in the core.", "Band gap (vdW-DF3-opt2): none, so it is a metal. The density of states at the Fermi level, averaged over about 0.1 eV, is 0.35 per eV per atom."]}, "run_times": {"this_calculation": ["VASP, vdW-DF3-opt2 single point, 3 runs (3 atoms, light settings): from 22 s (75 k-points, spin-polarised) to 28 s (400 k-points, spin-polarised) on 16 vCPUs (Intel Xeon), summing to 73 s.", "The learned potential PET-OMat, finite-difference Hessian to precondition DFT's relaxation, 2 runs (3 atoms): 9 to 10 s each on 4 vCPUs (Intel Xeon).", "VASP, vdW-DF3-opt2 relaxation, 2 runs (3 atoms, 3 steps): 79 s (400 k-points) and 2.1 min (1,944 k-points) on 16 vCPUs (Intel Xeon).", "VASP, vdW-DF3-opt2 single point with band energies (3 atoms, 864 k-points, bands at 153 k-points): 45 s on 16 vCPUs (Intel Xeon).", "Together these used 87 vCPU-minutes."]}}